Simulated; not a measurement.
{"formula": "CsTi3Si2O(PO4)6", "space_group": "C2/c", "property": "relaxed structure and formation energy", "method": {"name": "r²SCAN+U (U = 1.4 eV on Ti)", "program": "dft", "known_error": "On oxides and halides with a U in our tests, it missed measured formation enthalpies by 0.03 eV per atom and volumes by 1% on average. Its competing phases and elements may have used any of our builds. Put on one zero, their energies agreed within 0.13 meV per atom in nine of ten, but about one magnetic run in fifty ended in another state."}, "notes": ["A learned potential took the relaxation's first steps, and DFT finished it. No distortion of lower symmetry was looked for, except any that an order of spins or orbitals brings, so the crystal may be unstable against one.", "The hull is built from a list of measured and predicted phases of these elements, in the same method. Most of those were relaxed by a learned potential and then loosely by DFT, which in a few left the potential's cell as it was.", "The energies of the metals with a U, and of O₂, F₂ and Cl₂, each have a shift that is fitted to measured formation enthalpies.", "A label such as Ti1 counts that element's sites, in the structure's order.", "In our tests on six oxides and oxyhalides of Ti or V with one d electron, the gap in r²SCAN with a U was 0.1 to 0.7 eV too narrow in three, but about 0.8 too wide in the three whose measured gaps are only 0.1 to 0.2 eV.", "r²SCAN+U can choose the wrong magnetic order, or give one to a crystal that really has none.", "A U can give moments to a compound with one d electron that really has none, as it does the metal SrVO₃, and VO₂, whose ions really pair.", "With a U, an order of the d orbitals can distort a crystal far more than it really does."], "caution": "Some of these results are doubtful; see the notes after them.", "structure": {"cell": {"a": 8.218, "b": 14.246, "c": 17.65, "beta": 90.5}, "sites": [["Cs", "4e", 0, 0.3358, 0.25], ["Ti", "4e", 0, 0.6657, 0.25], ["Ti", "8f", 0.0004, 0.3332, 0.4808], ["Si", "8f", 0.0014, 0.0002, 0.5898], ["P", "8f", 0.1424, 0.4757, 0.6086], ["P", "8f", 0.1447, 0.1919, 0.6088], ["P", "8f", 0.2173, 0.1673, 0.1083], ["O", "4a", 0, 0, 0], ["O", "8f", 0.026, 0.2224, 0.5463], ["O", "8f", 0.0384, 0.4411, 0.0826], ["O", "8f", 0.0683, 0.0991, 0.122], ["O", "8f", 0.0861, 0.4412, 0.6841], ["O", "8f", 0.1177, 0.0829, 0.6218], ["O", "8f", 0.1213, 0.2377, 0.6841], ["O", "8f", 0.1445, 0.2612, 0.0839], ["O", "8f", 0.1542, 0.4014, 0.5464], ["O", "8f", 0.1789, 0.298, 0.417], ["O", "8f", 0.1791, 0.3758, 0.9539], ["O", "8f", 0.1801, 0.0163, 0.878], ["O", "8f", 0.1988, 0.3229, 0.8161]], "relaxed_in": "r²SCAN+U (U = 1.4 eV on Ti)", "before_relaxation": {"source": "a measured one from the Crystallography Open Database", "space_group": "P-31c", "cell": {"a": 8.215, "c": 17.249}, "sites": [["Cs", "2c", "1/3", "2/3", 0.25], ["Ti", "2d", "2/3", "1/3", 0.25], ["Ti", "4f", "1/3", "2/3", 0.0229], ["Si", "4e", 0, 0, 0.0918], ["P", "12i", 0.0526, 0.3837, 0.6096], ["O", "2b", 0, 0, 0], ["O", "12i", 0.0278, 0.1957, 0.1259], ["O", "12i", 0.1147, 0.5222, 0.0906], ["O", "12i", 0.137, 0.4789, 0.6861], ["O", "12i", 0.1944, 0.4416, 0.5448]]}}, "values": {"formation_energy_eV_per_atom": -2.831, "energy_above_hull_meV_per_atom": 0, "band_gap_eV": 0.61, "gap_is_direct": true, "least_direct_gap_eV": 0.61, "density_g_per_cm3": 2.95, "volume_Å3_per_atom": 13.96, "magnetic_order": "ferromagnetic", "kind_of_order_is_decided_in_this_method": false, "net_moment_μB_per_formula_unit": 1.0, "dimensions_of_bonding": 3, "is_polar": false, "nearest_neighbours_Å": {"P–O": 1.49, "Si–O": 1.59, "Ti–O": 1.92, "Cs–O": 3.33}, "neighbours": {"Cs": "12 O at 3.33 to 3.56 Å [6 more O at 4.03 to 4.10 Å]", "Ti1": "6 O (2 at 2.01, 2 at 2.05 and 2 at 2.06 Å) [TiO₆ octahedron, angles 83 to 96°]", "Ti2": "6 O at 1.92 to 1.97 Å [TiO₆ octahedron]", "Si": "4 O (1 at 1.59 and 3 at 1.62 Å) [SiO₄ tetrahedron]", "P1, P2 and P3": "4 O at 1.49 to 1.59 Å", "O1": "2 Si at 1.59 Å (180° apart)", "O2, O9 and O11": "1 P at 1.53 Å and 1 Ti at 1.96 to 1.97 Å (P–O–Ti 136°)", "O3, O5, O7, O8, O10 and O13": "1 P at 1.49 to 1.53 Å, 1 Ti at 1.92 to 2.06 Å (P–O–Ti 149 to 152°) and 1 Cs at 3.33 to 3.56 Å", "O4, O6 and O12": "1 P at 1.58 to 1.59 Å and 1 Si at 1.62 Å (P–O–Si 138°)"}, "shortest_distances_of_other_pairs_Å": {"Si–Si": 3.17, "Cs–P": 3.84}, "lowest_mixture_of_other_formulas": [{"formula": "TiP2O7", "space_group": "P2_1/c", "share_of_atoms": 0.54, "formation_energy_eV_per_atom": -2.761, "structure_is_by_analogy": true}, {"formula": "CsTiP2O7", "space_group": "P2_1/c", "share_of_atoms": 0.297, "formation_energy_eV_per_atom": -2.774, "structure_is_from": "the Materials Project"}, {"formula": "SiO2", "space_group": "P3_221", "share_of_atoms": 0.162, "formation_energy_eV_per_atom": -3.12, "structure_is_from": "the Materials Project"}], "energy_above_that_mixture_meV_per_atom": -8}, "measured": ["Measured at an unlisted temperature, in space group P-31c: a = 8.215 Å and c = 17.249 Å (Acta Crystallographica C 47, 936, 1991; COD 1001858). The relaxed volume is 2.5% larger. The relaxed crystal is less symmetric than the measured one: its cell's shape differs by strains of up to 1.6%, and its atoms are displaced by up to 0.16 Å.", "Measured on CsTi3Si2P6O25 (P-31c): volume 13.62 Å³/atom (diffraction)."], "notes_on_the_results": {"notes": ["The crystal's relaxation began in space group P-31c with 74 atoms in the primitive cell, and didn't keep that symmetry.", "Through its 6 O, each Ti shares corners with 6 P. Through its 4 O, Si shares corners with 1 Si (Si–O–Si 180°) and 3 P. Through its 4 O, each P shares corners with 3 Ti and 1 Si. That count leaves out Cs.", "The formation energy is relative to bcc Cs, Ti's fitted energy, diamond Si, black P (measured enthalpies usually start from red P or else from white P, which lies higher) and O₂'s fitted energy.", "Another structure of this formula, a measured one (COD 1001858) in space group P-31c, is level with the crystal, and has nearly the same volume.", "The magnetic order is undecided, since the lowest states are too close to rank with confidence.", "Occupations of the d shells' natural orbitals, out of 1 for each spin, with U = 1.4 eV on Ti: Ti1, majority 0.96, 0.21, 0.18, 0.10 × 2 and minority 0.19, 0.17, 0.09 × 2, 0.06; Ti2, majority 0.27 × 2, 0.18, 0.15 × 2 and minority 0.27 × 2, 0.17, 0.15 × 2.", "The electrons with a U may settle in several states, and this is the lowest that a search found in this cell. The orbitals with a U have less symmetry than the starting structure, and the atoms were free to follow.", "The band gap is direct, at a point near k = (0.33, 0.97, 0.19). Both edges of the gap belong to the majority spin. The valence bands are as high at the zone-boundary point k = (0, 1, 0), to within 0.01 eV. The conduction bands are as low at a point near k = (0.67, 0, −0.5), to within 0.01 eV. Here k is in the reciprocal axes of the conventional cell."]}, "run_times": {"relaxation_and_ground_state": ["The learned potential PET-MAD, first guess at the structure, which DFT may not use (74 atoms): 16 s on 4 vCPUs (AMD EPYC).", "r²SCAN+U single point, 20 runs: from 15 s (74 atoms, 12 k-points, spin-polarised) to 6.7 min (148 atoms, 16 k-points, spin-polarised, light settings) on 16 vCPUs (AMD EPYC), summing to 43 min.", "r²SCAN+U search for the lowest filling of the orbitals, 3 runs (spin-polarised, light settings): from 2.3 min (148 atoms, 2 k-points) to 7.3 min (74 atoms, 4 k-points) on 16 vCPUs (AMD EPYC), summing to 15 min.", "r²SCAN+U relaxation, 7 runs: from 23 s (74 atoms, 48 k-points, 2 steps) to 16 min (148 atoms, 12 k-points, spin-polarised, 12 steps) on 16 vCPUs (AMD EPYC), summing to 44 min.", "r²SCAN+U single point with band energies, 2 runs (74 atoms, 50 k-points, spin-polarised): 2.8 min (bands at 39 k-points) and 5.0 min (bands at 108 k-points) on 16 vCPUs (AMD EPYC).", "Together these used 29 vCPU-hours."]}}